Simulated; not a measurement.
{"fragment": "BH3", "formula": "BH3", "covered_by": "acac*, 3 in the cell, or 1.8 a nm²", "abbreviations": {"acac": "acetylacetonate, C5H7O2"}, "face": "Ru(10-15)", "about": "Part of a network of reactions for the thermal atomic layer deposition of Ru on itself. The slab was cut from the crystal at rev-vdW-DF2's lattice (a = 2.711, c = 4.276 Å), and is 7.2 Å thick, with its lowest 50% of atoms held. It has narrow (0001) terraces, between steps of both close-packed sorts. In rev-vdW-DF2's tests of this slab with Cl, CO and an adatom, a finer k-mesh than the energies' moved an energy of adsorption by up to 0.01 eV (0.6%), a wider cell (where the site was the same) by 0.01 eV (0.6%), and more held layers by 0.13 eV (7.0%), where the percentages are of those energies' mean size.", "method": "Plane-wave PAW DFT in our DFT code. rev-vdW-DF2 made the structures and vibrations, from starts that learned potentials proposed, and r²SCAN+rVV10, optB88-vdW and RPBE are single points on those structures. optB88-vdW is close kin to rev-vdW-DF2, so their agreement shows little. RPBE has no dispersion, so it binds large fragments too weakly, to the slab and to each other. A star marks what is adsorbed. Energies are electronic, with no zero-point energy unless they say so. PET-MAD ran with D3 dispersion. The slab is Ru100, with its lowest 50 atoms held, in a cell of 1.69 nm² by 25 Å, with a dipole correction. Its k-mesh is 2×2 shifted for structures and 2×2 shifted for energies, which are extrapolated from a Gaussian smearing of 0.2 eV. Each energy had a search for lower electronic states. rev-vdW-DF2's also tested for a magnet, and the other methods have spin only where it found one. In a bond or a structure the slab's atoms are marked (s) and the layer's (l), and z is from the slab's highest atom under the layer alone. Atoms count as bonded within 1.22 times the sum of their covalent radii plus 0.1 Å, and hollows of different stacking aren't told apart. Wavenumbers are with the slab held still, so by the reduced mass the stretch of a bond to one of its atoms is too low, by up to about half where that atom is much the lighter. The layer is held still too, so the stretch of a heavy atom's bond to one of its light atoms can be several times too low. The layer's copies are spectators, and whatever the equation names is added to them. Every structure has that same count, which stay whole on the slab but are arranged anew, and its energy is taken against the layer alone, as its own search arranged it, which needn't be the lowest way. What is added can squeeze the spectators into the rest of a small cell, which can cost more than on a wide face at this coverage. Only a metal atom that is added, bare or in a complex, may bond to spectators, and not if one of its ligands is their like. Any other bond to one counts as another species, and so as another step. Whether such a layer would form, or last at a process's temperature, isn't tested here.", "the_layer_alone_in_rev-vdW-DF2": {"copies_by_their_bonds": {"C to 1 Ru (×2); O to 1 Ru; O to 2 Ru": 1, "O to 2 Ru (×2)": 1, "C to 1 Ru (×2); O to 1 Ru (×2)": 1}}, "known_errors": ["Against 9 binding energies of H, O and small molecules on Ru, Rh and Ir, derived from measurements, the mean absolute error was 0.33 eV (29% of the mean size) in rev-vdW-DF2, 0.49 (43%) in r²SCAN+rVV10, 0.33 (29%) in optB88-vdW and 0.29 (25%) in RPBE. In rev-vdW-DF2, all of them were too strong. RPBE's error is mostly that of NH₃ and two alkanes, which it binds too weakly or not at all. In rev-vdW-DF2, 7 differences between them of over 0.2 eV (0.61 on average) were 25% off, and 100% had the right sign. So rev-vdW-DF2 missed our pass mark (0.2 eV and 25%, with differences under 50% off and 85% right in sign). Trends between faces are barely tested. No measured case had a halogen, a precursor or a large ligand, or was on Mo or a compound.", "That check is of clean faces. Among spectators only two values were checked, water's binding among O on Ru and CO's barrier to burning among O on Rh (with 0.44 of a layer, against the measured 0.5), and the mean absolute error was 0.18 eV (20% of the mean size) in rev-vdW-DF2, 0.33 (37%) in r²SCAN+rVV10, 0.18 (21%) in optB88-vdW and 0.27 (30%) in RPBE. These are too few for a pass.", "A lower arrangement may exist. A fragment that is no step's reactant has seldom had such a start.", "Of 161 random states and tops on covered faces, a search twice as long from another seed found one lower by over 0.1 eV for 29 (18%), by 1.12 eV at most, and only a higher one for 25. It found one for 1 of the 2 that had none.", "In 14 random cases with no spin in the narrower cells, VASP's r²SCAN+rVV10 gave the saddles' heights over their two ends within 0.008 eV of this program's on average (1.0% of their mean size), and 0.04 eV at worst."], "search": "The learned potential PET-MAD relaxed 66 starts, and then 32 changes to the lowest. Some were set aside, as it bonded to a spectator (6 starts). Another learned potential relaxed the lowest again. DFT relaxed 4 of the proposed structures.", "reaction": "BH3(g) → BH3*", "its_energy_eV": {"covered": {"rev-vdW-DF2": -2.94, "r²SCAN+rVV10": -3.21, "optB88-vdW": -2.74, "RPBE": -2.33, "range": "0.88 eV, 31% of their mean size (0.47 eV without RPBE)", "signs": "agree"}, "clean": {"rev-vdW-DF2": -2.91, "r²SCAN+rVV10": -3.2, "optB88-vdW": -2.63, "RPBE": -2.26}}, "rise_from_the_clean_face_eV": {"rev-vdW-DF2": -0.03, "r²SCAN+rVV10": -0.01, "optB88-vdW": -0.1, "RPBE": -0.07, "range": "0.09 eV, of values near zero (0.09 eV without RPBE)", "signs": "too near zero to tell"}, "in_rev-vdW-DF2": {"bonded": "B to 3 Ru; H to 1 Ru (×3)", "bonded_on_the_clean_face": "B to 4 Ru; H to 2 Ru; H to 1 Ru (×2)", "bonds_to_the_slab_Å": {"B1–Ru(s)": [2.18, 2.18, 2.21], "H2–Ru(s)": [1.94], "H3–Ru(s)": [1.94], "H4–Ru(s)": [1.91]}, "own_bonds_Å": {"B1–H2": 1.28, "B1–H3": 1.28, "B1–H4": 1.3}, "bader_charge_e": -0.34, "bader_charges_e": {"B1": 1.06, "H2": -0.47, "H3": -0.47, "H4": -0.45}, "work_function_eV": {"the_layer_alone": 4.04, "with_it": 4.03}, "wavenumbers_cm-1": "334 350 478 514 582 637 921 933 1115 1908 1997 2041", "to_the_nearest_spectators_Å": ["H4–H(l) 2.18", "H4–O(l) 3.37", "H3–O(l) 3.62"], "structure_Å": "B1 0.00 0.00 1.16; H2 -0.90 0.74 1.69; H3 0.15 -1.16 1.69; H4 1.12 0.63 1.06; Ru(s) 0.86 0.46 -0.82; Ru(s) -1.67 0.62 -0.08; Ru(s) -0.38 -1.75 -0.08; H(l) 3.09 0.40 1.98; O(l) 3.11 3.32 1.52; O(l) 1.09 -4.64 1.86"}, "notes": ["Some of the clean face's values are from a cell of another width."], "run_times": ["a search for a fragment's layers with the learned potential PET-MAD (240 atoms): 7,437 s on 16 vCPUs (AMD EPYC).", "anneals by molecular dynamics, and relaxations with a learned potential, and not DFT (142 atoms): 126 s on one shared H100.", "relaxations with a learned potential, and not DFT, 2 runs (142 to 146 atoms): 2 to 3 s each on one shared H100.", "rev-vdW-DF2 relaxation of a slab in our DFT code, 8 runs (142 to 146 atoms): 330 to 837 s each on 16 vCPUs (AMD EPYC, Intel Xeon).", "rev-vdW-DF2 single point on a slab in our DFT code, with a search for lower electronic states, 4 runs (142 to 146 atoms): 78 to 938 s each on 16 vCPUs (AMD EPYC, Intel Xeon).", "a search for a fragment's poses with the learned potential PET-MAD (104 atoms): 174 s on 16 vCPUs (Intel Xeon).", "a search for a fragment's poses among spectators with the learned potential PET-MAD (146 atoms): 1,078 s on 16 vCPUs (Intel Xeon).", "r²SCAN+rVV10 single point on a slab in our DFT code, with a search for lower electronic states, 2 runs (142 to 146 atoms): 613 to 1,121 s each on 16 vCPUs (Intel Xeon).", "optB88-vdW single point on a slab in our DFT code, with a search for lower electronic states, 2 runs (142 to 146 atoms): 124 to 242 s each on 16 vCPUs (Intel Xeon).", "RPBE single point on a slab in our DFT code, with a search for lower electronic states, 2 runs (142 to 146 atoms): 64 to 88 s each on 16 vCPUs (AMD EPYC, Intel Xeon).", "rev-vdW-DF2 force constants of an adsorbate by finite differences in our DFT code (146 atoms): 1,513 s on 16 vCPUs (Intel Xeon)."]}